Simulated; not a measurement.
{"formula": "TiNi3Pt4", "space_group": "I4/mmm", "property": "plasma frequency and Fermi velocity", "method": {"name": "r²SCAN", "program": "The DFT code and BoltzTraP2 26.3.1", "known_error": "In our tests on 28 metals, its plasma frequencies missed the measured ones by 13% in the median and were mostly too high, most of all in the magnets Fe and FeSn, at 1.7 and 2.6 times the measured."}, "notes": ["BoltzTraP2 interpolated the bands from 1183 irreducible k-points. The sums over the Fermi surface are at 300 K, without spin–orbit coupling. The plasma frequency is Drude's, unscreened. All electrons are taken to have one mean free path λ, which isn't calculated. Correlations that make electrons heavier are left out.", "These are the figures of the magnetic order that is given, and can change much with that order.", "The remaining notes are on the crystal's structure and ground state.", "r²SCAN can give a metal moments that are too large, or that the real one lacks, and can choose the wrong order."], "values": {"plasma_frequency_eV": 3.59, "rms_fermi_velocity_1e5_m_per_s": 2.64, "resistivity_times_mean_free_path_1e-16_ohm_m2": 11.8, "lowest_plasma_frequency_eV": 2.95, "highest_plasma_frequency_eV": 3.87, "resistivity_times_mean_free_path_along_best_axis_1e-16_ohm_m2": 10.1, "resistivity_times_mean_free_path_along_worst_axis_1e-16_ohm_m2": 18.4, "spin_polarisation_of_current_percent": 3}, "structure": {"cell": {"a": 3.848, "c": 14.64}, "sites": [["Ti", "2a", 0, 0, 0], ["Ni", "2b", 0, 0, 0.5], ["Ni", "4e", 0, 0, 0.253], ["Pt", "8g", 0, 0.5, 0.1257]], "relaxed_in": "r²SCAN", "starting_structure": "a calculated one from the Alexandria database"}, "ground_state": {"method": "r²SCAN", "program": "dft", "energy_above_hull_meV_per_atom": 30, "magnetic_order": "ferromagnetic"}, "notes_on_the_results": {"notes": ["The plasma frequency is 3.87 eV in the ab plane and 2.95 along c, with a root mean square of 3.59.", "The resistivity times λ is 10.1 × 10⁻¹⁶ Ω m² in the ab plane and 18.4 along c, with a harmonic mean of 11.8.", "The mean plasma frequency is 2.58 eV for the majority spin and 2.50 eV for the minority spin, which add in squares. In these sums the two spins have 0.17 and 0.78 states per eV and atom, with root-mean-square velocities of 4.46 and 2.03 × 10⁵ m/s. With one relaxation time, the current's spin polarisation is 3%, in favour of the majority spin."]}, "run_times": {"this_property": ["r²SCAN single point with band energies, 9 runs (8 atoms, 800 k-points, spin-polarised): from 15 s (bands at 87 k-points) to 30 s (bands at 525 k-points) on 16 vCPUs (AMD EPYC), summing to 3.4 min.", "BoltzTraP2, band interpolation and Boltzmann transport, 4 runs (8 atoms, 17 bands): from 8 s (87 irreducible k-points) to 21 s (1,183 irreducible k-points) on 4 vCPUs (AMD EPYC), summing to 51 s.", "Together these used 58 vCPU-minutes."]}}